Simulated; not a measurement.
{"formula": "YInAl", "space_group": "P-6m2", "property": "Bader charges", "method": {"name": "r²SCAN, with Bader's analysis of the density", "program": "our DFT code", "known_error": "In our tests on over 100 crystals, our DFT code's and VASP's mean charges of an element differed by 0.01 e in the median, and by about 0.3 e at most, in perchlorates, where our DFT code's match a calculation with all the electrons."}, "notes": ["A Bader charge is not an oxidation state: in a salt it's usually smaller, and in an alloy it also counts how the atoms share the space.", "Our own script averages the atoms' charges, and gives any maximum of the density on a bond between two like atoms of a non-metal or metalloid to those atoms.", "Electrons between the atoms, as in an electride, count as an atom's unless the density has a maximum there."], "values": {"mean_charges_e": {"Y": 1.44, "In": -1.56, "Al": 0.12}, "mean_basin_volumes_Å3": {"Y": 17.5, "In": 31.6, "Al": 19.8}}, "structure": {"cell": {"a": 4.692, "c": 3.613}, "sites": [["Y", "1a", 0, 0, 0], ["In", "1d", "1/3", "2/3", 0.5], ["Al", "1f", "2/3", "1/3", 0.5]], "relaxed_in": "r²SCAN", "starting_structure": "a calculated one from the Alexandria database"}, "ground_state": {"method": "r²SCAN", "program": "our DFT code", "energy_above_hull_meV_per_atom": 56, "magnetic_order": "none"}, "run_times": {"this_property": ["Our DFT code, r²SCAN single point with Bader charges (3 atoms, 3,528 k-points): 15 s on 4 vCPUs (AMD EPYC)."]}}